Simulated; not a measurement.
{"series": "Thermal ALD on D0₂₃-ZrAl₃(110) from Zr(CH3)2Cp2", "what_changes": "the co-reactant", "about": "These values are gathered from the members' own records, and the series may have further members that aren't given here. A pair of members is compared in the methods that have both. The methods disagree on it if two put it in opposite orders, each by more than any stated margin, and it's otherwise too close to tell if one is within that margin. Signs are counted likewise. A percentage is null where the mean size is within the margin. Agreement between methods doesn't show that they're right.", "quantities": [{"quantity": "the width of the film's window of self-limited growth up to 400 °C, in K (25 for each temperature in it)", "methods_and_checks": ["Our own mean-field simulations of thermal ALD on one face of the film, every 25 °C from 50 to 650 °C, with rate constants from plane-wave DFT: rev-vdW-DF2's structures and vibrations, and each functional's single points. Doses are 10 Pa of the precursor for 2 s and 100 Pa of each co-reactant for 10 s. optB88-vdW is close kin to rev-vdW-DF2, and RPBE has no dispersion, which can give a molecule a false barrier to landing. The model has only the film's own surface and buries free carbon only where a quantity says so, so it can miss the decomposition that ends a real window. It assumes that by-products never return, so that an uphill cycle can run, that a dose of Si or B limits itself, and that just one layer of a compound film can react in a cycle, and mixes freely. It also assumes that H and a co-reactant's own species don't crowd the precursor's, though in DFT's layers they do. Many windows rest on that, so a note gives rev-vdW-DF2's value with shared crowding where it differs. Each cycle has its own list of steps, whose choice can change a carbon-bearing precursor's growth hundreds of times, and decide whether there is any. A full layer can jam, since a step's products need their whole size in it, which can give a false lack of growth. Growth can be very sensitive to those sizes: making one residue 7% smaller cut one cycle's a hundredfold, and giving fragments that differ only in H their own sizes, in place of one, moved some onsets by over 200 K, in several functionals alike. Growth counts as the film's where it's near its composition, the precursor doesn't go on depositing with its residues, and no one foreign solid stays favoured, with over one atom a nm² of its foreign elements on the face, through all the doses (in unlimited growth, the precursor's) of the last cycle, or of most of the last ones where they swing. One usually is after some dose, so a real film may be impure. Growth doesn't count as self-limited where a longer dose of the precursor, or of a co-reactant with Al or Zn, was found to raise the deposit steeply, to several layers. All four functionals put every checked deposition from a halide, a carbonyl or RuO4 too far uphill, by about half of its enthalpy's mean size, so a lack of growth, or etching, may be false even where they agree. This model missed our pass mark against published processes (70% of each outcome right, and temperatures within 50 K, better than guessing their median and 75% in order). So did an earlier version, whose cases guided its changes. It ran at its own doses, on flat faces, and is fitted to no case, but wasn't built blind to any. Growth counted, self-limited or not, at any temperature that the paper tried, unless one foreign solid stayed favoured. The figures are rev-vdW-DF2's. Its new cases are too few for a pass. Of 6 processes that grew the metal, it grew it in 3, but all of those are just old cases with one more dose. In 6 that grew an oxide or a nitride, it grew no metal, but nothing else either. For 7 precursors, its temperatures of decomposition were a mean 219 K from the published ones (42% of the absolute temperature; +162 K with its sign), or 120 K (23%; +40 K) if their carbon can become graphite, against 85 K for guessing their median. Many of the published ones are only upper bounds, and one is disputed. On the old cases, which are no test of the changes, it grew the metal in 19 of the 24 that did (RPBE in 4, and rev-vdW-DF2 in 2 if every adsorbate crowds every other), and wrongly in 3 of the 11 that didn't. It was off by 78 K (16%; +58 K) in 18 lowest reported temperatures of growth, against 47 K for guessing, and by 267 K (50%; +255 K) in 8 of decomposition, or 126 K (24%; +37 K) with graphite, against 86 K. Temperatures outside 50 to 650 °C count as those ends, and without graphite 9 of the 15 precursors didn't decompose below 650 °C. Most of the processes that grew the metal burn the ligands of Ru, Rh or Ir, and none confirms the model's growth from a chloride, or of a silicide or an aluminide. The model also missed our pass mark on published processes for Co, Cu, Ni, Pt, W and four nitrides, with no silicide or aluminide among them. They were listed beforehand, but the model was then changed after runs on closely related cycles, and a few weren't calculated. In rev-vdW-DF2 it grew the metal in 13 of 15 that did (7 if every adsorbate crowds every other, and 4 in RPBE), though two of those were only a Cu precursor's own decomposition. The count stayed at 13 until more of nitrogen's steps were added, which made it 14, but that came after these results had been seen, so the gain is no test. It grew the metal in just 2 of 12 more that had been set aside as poorer tests. It grew a conducting nitride in 2 of 10 that did, and only from 450 °C. Of 28 that gave an oxide, another nitride or nothing, it wrongly grew the conductor in 11 (4 with that crowding), and nothing in 14. With O₂ or O₃ as the only co-reactant, all 12 processes of Co, Cu, Ni and W really gave oxides, but it gave the metal in 7. It was off by a mean 122 K (23% of the absolute temperature; +89 K with its sign) in 11 lowest reported temperatures of growth, most of all on the nitrides, against 79 K for guessing their median. In 11 temperatures of decomposition, many only bounds and none on Cu or Ni, it was off by 264 K (51%; +264 K), or 135 K (26%; +84 K) with graphite, against 66 K. Those figures count as 650 °C the 2 that didn't grow below that, and the 7 that didn't decompose (1 with graphite)."], "members": [{"member": "Al(C2H5)3", "note": "The precursor's carbon has no sink in the model's main runs, so any that stays shuts the face, and limits the growth by assumption. A lack of deposition by the precursor alone, or a window's upper end, is therefore no sign that it's stable. In the other limit, if its carbon can also become graphite with no barrier, which may be too easy, the precursor alone first goes on depositing at 500 °C in rev-vdW-DF2. Only bare C atoms and chains become graphite, so any other fragments can jam the face, and delay that by over 100 K.", "rev-vdW-DF2": 0.0, "r²SCAN+rVV10": 0.0, "optB88-vdW": 0.0, "RPBE": 0.0}, {"member": "Al(CH3)2Cl and then H2", "note": "The precursor's carbon has no sink in the model's main runs, so any that stays shuts the face, and limits the growth by assumption. A lack of deposition by the precursor alone, or a window's upper end, is therefore no sign that it's stable. In the other limit, if its carbon can also become graphite with no barrier, which may be too easy, the precursor alone first goes on depositing at 500 °C in rev-vdW-DF2. Only bare C atoms and chains become graphite, so any other fragments can jam the face, and delay that by over 100 K. Up to 400 °C the film is etched as ZrCl4 in only some functionals (375 to 400 °C in rev-vdW-DF2; 275 to 400 °C in optB88-vdW; 275 to 300 °C in RPBE), so that may be their error.", "rev-vdW-DF2": 0.0, "r²SCAN+rVV10": 0.0, "optB88-vdW": 0.0, "RPBE": 0.0}, {"member": "Al(CH3)3", "note": "The precursor's carbon has no sink in the model's main runs, so any that stays shuts the face, and limits the growth by assumption. A lack of deposition by the precursor alone, or a window's upper end, is therefore no sign that it's stable. In the other limit, if its carbon can also become graphite with no barrier, which may be too easy, the precursor alone first goes on depositing at 500 °C in rev-vdW-DF2. Only bare C atoms and chains become graphite, so any other fragments can jam the face, and delay that by over 100 K.", "rev-vdW-DF2": 0.0, "r²SCAN+rVV10": 0.0, "optB88-vdW": 0.0, "RPBE": 0.0}, {"member": "Al(CH3)3 and then H2", "note": "The precursor's carbon has no sink in the model's main runs, so any that stays shuts the face, and limits the growth by assumption. A lack of deposition by the precursor alone, or a window's upper end, is therefore no sign that it's stable. In the other limit, if its carbon can also become graphite with no barrier, which may be too easy, the precursor alone first goes on depositing at 500 °C in rev-vdW-DF2. Only bare C atoms and chains become graphite, so any other fragments can jam the face, and delay that by over 100 K.", "rev-vdW-DF2": 0.0, "r²SCAN+rVV10": 0.0, "optB88-vdW": 0.0, "RPBE": 0.0}, {"member": "Al(CH3CH(CH2)CH3)3", "note": "The precursor's carbon has no sink in the model's main runs, so any that stays shuts the face, and limits the growth by assumption. A lack of deposition by the precursor alone, or a window's upper end, is therefore no sign that it's stable. In the other limit, if its carbon can also become graphite with no barrier, which may be too easy, the precursor alone first goes on depositing at 500 °C in rev-vdW-DF2. Only bare C atoms and chains become graphite, so any other fragments can jam the face, and delay that by over 100 K.", "rev-vdW-DF2": 0.0, "r²SCAN+rVV10": 0.0, "optB88-vdW": 0.0, "RPBE": 0.0}, {"member": "Al(N(CH3)2)3 and then H2", "note": "The precursor's carbon has no sink in the model's main runs, so any that stays shuts the face, and limits the growth by assumption. A lack of deposition by the precursor alone, or a window's upper end, is therefore no sign that it's stable. In the other limit, if its carbon can also become graphite with no barrier, which may be too easy, the precursor alone first goes on depositing at 500 °C in rev-vdW-DF2. Only bare C atoms and chains become graphite, so any other fragments can jam the face, and delay that by over 100 K. Near or below the simulated amounts of N*, DFT's layers rebuild the face or react, so their saturation is unsure, and a real face may go on reacting.", "rev-vdW-DF2": 0.0, "r²SCAN+rVV10": 0.0, "optB88-vdW": 0.0, "RPBE": 0.0}, {"member": "AlCl3 and then H2", "note": "The precursor's carbon has no sink in the model's main runs, so any that stays shuts the face, and limits the growth by assumption. A lack of deposition by the precursor alone, or a window's upper end, is therefore no sign that it's stable. In the other limit, if its carbon can also become graphite with no barrier, which may be too easy, the precursor alone first goes on depositing at 500 °C in rev-vdW-DF2. Only bare C atoms and chains become graphite, so any other fragments can jam the face, and delay that by over 100 K. In rev-vdW-DF2 at 325 to 400 °C a dose converts or removes nearly all of the main solid in the one layer within reach, so with a deeper reach it might go on.", "rev-vdW-DF2": 0.0, "r²SCAN+rVV10": 0.0, "optB88-vdW": 0.0, "RPBE": 0.0}, {"member": "AlH3(N(CH3)3)", "note": "The precursor's carbon has no sink in the model's main runs, so any that stays shuts the face, and limits the growth by assumption. A lack of deposition by the precursor alone, or a window's upper end, is therefore no sign that it's stable. In the other limit, if its carbon can also become graphite with no barrier, which may be too easy, the precursor alone first goes on depositing at 500 °C in rev-vdW-DF2. Only bare C atoms and chains become graphite, so any other fragments can jam the face, and delay that by over 100 K.", "rev-vdW-DF2": 0.0, "r²SCAN+rVV10": 0.0, "optB88-vdW": 0.0, "RPBE": 0.0}, {"member": "AlI3 and then H2", "note": "The precursor's carbon has no sink in the model's main runs, so any that stays shuts the face, and limits the growth by assumption. A lack of deposition by the precursor alone, or a window's upper end, is therefore no sign that it's stable. In the other limit, if its carbon can also become graphite with no barrier, which may be too easy, the precursor alone first goes on depositing at 500 °C in rev-vdW-DF2. Only bare C atoms and chains become graphite, so any other fragments can jam the face, and delay that by over 100 K. In rev-vdW-DF2 at 350 to 400 °C a dose converts or removes nearly all of the main solid in the one layer within reach, so with a deeper reach it might go on. Near or below the simulated amounts of I*, DFT's layers rebuild the face or react, so their saturation is unsure, and a real face may go on reacting.", "rev-vdW-DF2": 0.0, "r²SCAN+rVV10": 0.0, "optB88-vdW": 0.0, "RPBE": 0.0}], "agreement": {"margin": 25.0, "all methods but RPBE": {"on_each_member's_sign": {"agree": 0, "disagree": 0, "too_close_to_tell": 9}, "on_each_pair's_order": {"agree": 0, "disagree": 0, "too_close_to_tell": 36}}, "all methods": {"on_each_member's_sign": {"agree": 0, "disagree": 0, "too_close_to_tell": 9}, "on_each_pair's_order": {"agree": 0, "disagree": 0, "too_close_to_tell": 36}}, "r²SCAN+rVV10 against rev-vdW-DF2": {"on_each_member's_sign": {"agree": 0, "disagree": 0, "too_close_to_tell": 9}, "on_each_pair's_order": {"agree": 0, "disagree": 0, "too_close_to_tell": 36}, "mean_difference": 0.0, "mean_absolute_difference_as_percent_of_the_mean_size": null, "mean_absolute_difference_in_changes_between_members_as_percent_of_their_mean_size": null}, "optB88-vdW against rev-vdW-DF2": {"on_each_member's_sign": {"agree": 0, "disagree": 0, "too_close_to_tell": 9}, "on_each_pair's_order": {"agree": 0, "disagree": 0, "too_close_to_tell": 36}, "mean_difference": 0.0, "mean_absolute_difference_as_percent_of_the_mean_size": null, "mean_absolute_difference_in_changes_between_members_as_percent_of_their_mean_size": null}, "RPBE against rev-vdW-DF2": {"on_each_member's_sign": {"agree": 0, "disagree": 0, "too_close_to_tell": 9}, "on_each_pair's_order": {"agree": 0, "disagree": 0, "too_close_to_tell": 36}, "mean_difference": 0.0, "mean_absolute_difference_as_percent_of_the_mean_size": null, "mean_absolute_difference_in_changes_between_members_as_percent_of_their_mean_size": null}}}]}